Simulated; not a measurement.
{"formula": "Zr18Co5Sn4", "space_group": "Pm", "property": "Bader charges", "method": {"name": "r²SCAN, with Bader's analysis of the density", "program": "our DFT code", "known_error": "In our tests on over 100 crystals, our DFT code's and VASP's mean charges of an element differed by 0.01 e in the median, and by about 0.3 e at most, in perchlorates, where our DFT code's match a calculation with all the electrons."}, "notes": ["Sites are numbered by element in the order of the structure's list, and are given only where an element's atoms differ by 0.05 e or more.", "A Bader charge is not an oxidation state: in a salt it's usually smaller, and in an alloy it also counts how the atoms share the space.", "Our own script averages the atoms' charges, and gives any maximum of the density on a bond between two like atoms of a non-metal or metalloid to those atoms.", "Electrons between the atoms, as in an electride, count as an atom's unless the density has a maximum there.", "The values leave out spin–orbit coupling.", "The remaining notes are on the crystal's structure and ground state.", "r²SCAN puts the magnetic metals Cr, Fe and Co too low in energy beside many of their compounds, so one that has been made can seem unstable, most of all where that element is among its competing phases.", "r²SCAN can give a metal moments that are too large, or that the real one lacks, and can choose the wrong order."], "caution": "The crystal's structure or ground state is in some doubt; see the notes after the results.", "structure": {"cell": {"a": 7.961, "b": 3.389, "c": 21.011, "beta": 100.91}, "sites": [["Zr", "1a", 0, 0, 0], ["Zr", "1a", -0.0052, 0, 0.7814], ["Zr", "1a", 0.1576, 0, 0.2776], ["Zr", "1a", 0.2891, 0, 0.6655], ["Zr", "1a", 0.3326, 0, 0.4498], ["Zr", "1a", 0.4612, 0, 0.9294], ["Zr", "1a", 0.6217, 0, 0.3363], ["Zr", "1a", 0.6581, 0, 0.1327], ["Zr", "1a", 0.8279, 0, 0.6094], ["Zr", "1b", 0.0034, 0.5, 0.3859], ["Zr", "1b", 0.0203, 0.5, 0.1342], ["Zr", "1b", 0.0942, 0.5, 0.5439], ["Zr", "1b", 0.3406, 0.5, 0.0503], ["Zr", "1b", 0.3517, 0.5, 0.7963], ["Zr", "1b", 0.4222, 0.5, 0.2125], ["Zr", "1b", 0.6659, 0.5, 0.7156], ["Zr", "1b", 0.6888, 0.5, 0.4679], ["Zr", "1b", 0.7549, 0.5, 0.8767], ["Co", "1a", 0.2593, 0, 0.1327], ["Co", "1a", 0.5937, 0, 0.7966], ["Co", "1a", 0.9264, 0, 0.4662], ["Co", "1b", 0.0377, 0.5, 0.6852], ["Co", "1b", 0.3724, 0.5, 0.3544], ["Sn", "1b", 0.1423, 0.5, 0.9037], ["Sn", "1b", 0.4837, 0.5, 0.5752], ["Sn", "1b", 0.7067, 0.5, 0.0204], ["Sn", "1b", 0.8202, 0.5, 0.2478]], "relaxed_in": "r²SCAN", "starting_structure": "a calculated one from the Materials Project"}, "values": {"mean_charges_e": {"Zr": 0.95, "Co": -2.12, "Sn": -1.62}, "charges_of_unlike_sites_e": {"Zr1": 0.88, "Zr2": 1.01, "Zr3": 0.98, "Zr4": 0.94, "Zr5": 0.97, "Zr6": 0.87, "Zr7": 1.0, "Zr8": 0.85, "Zr9": 0.99, "Zr10": 0.96, "Zr11": 0.98, "Zr12": 0.96, "Zr13": 0.92, "Zr14": 0.95, "Zr15": 0.93, "Zr16": 0.95, "Zr17": 0.95, "Zr18": 1.01, "Co1": -2.16, "Co2": -2.18, "Co3": -2.17, "Co4": -2.05, "Co5": -2.05, "Sn1": -1.64, "Sn2": -1.57, "Sn3": -1.68, "Sn4": -1.61}, "mean_basin_volumes_Å3": {"Zr": 18.1, "Co": 22.0, "Sn": 30.3}}, "ground_state": {"method": "r²SCAN", "program": "our DFT code", "energy_above_hull_meV_per_atom": 36, "magnetic_order": "ferromagnetic", "kind_of_order_is_decided_in_this_method": false}, "notes_on_the_results": {"notes": ["The remaining notes are on the crystal's structure and ground state.", "The magnetic order is undecided, since the lowest states are too close to rank with confidence."]}, "run_times": {"this_property": ["Our DFT code, r²SCAN single point with Bader charges (27 atoms, 192 k-points, spin-polarised): 16 min on 16 vCPUs (Intel Xeon)."]}}